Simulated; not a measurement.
{"step": "Ru(PF3)2* → Ru(PF3)* + PF3*", "covered_by": "P*, 6 in the cell, or 6.2 a nm²", "face": "CsCl-type RuSi(110)", "about": "Part of a network of reactions for the thermal atomic layer deposition of RuSi on itself. The slab was cut from the crystal at rev-vdW-DF2's lattice (a = 2.931 Å), and is 6.3 Å thick, with its lowest 50% of atoms held and Ru and Si outermost. In rev-vdW-DF2 it had the lowest surface energy of 8 endings of 5 low-index faces that aren't polar, each in its smallest cell, at chemical potentials midway between those of the film's equilibria with its two neighbouring solids. In rev-vdW-DF2's tests of this slab with Cl, CO and an adatom, a finer k-mesh than the energies' moved an energy of adsorption by up to 0.03 eV (1.5%), a wider cell (where the site was the same) by 0.02 eV (1.1%), and more held layers by 0.04 eV (2.2%), where the percentages are of those energies' mean size. The film is taken to be this form of the crystal, though it may grow in another, or be amorphous.", "method": "Plane-wave PAW DFT in our DFT code. rev-vdW-DF2 made the structures and vibrations, from starts that learned potentials proposed, and r²SCAN+rVV10, optB88-vdW and RPBE are single points on those structures. optB88-vdW is close kin to rev-vdW-DF2, so their agreement shows little. RPBE has no dispersion, so it binds large fragments too weakly, to the slab and to each other. A star marks what is adsorbed. Energies are electronic, with no zero-point energy unless they say so. PET-MAD ran with D3 dispersion. The slab is Ru32Si32, with its lowest 32 atoms held, in a cell of 0.97 nm² by 25 Å, with a dipole correction. Its k-mesh is 2×2 shifted for structures and 3×3 for energies, which are extrapolated from a Gaussian smearing of 0.2 eV. Each energy had a search for lower electronic states. rev-vdW-DF2's also tested for a magnet, and the other methods have spin only where it found one. In a bond or a structure the slab's atoms are marked (s) and the layer's (l), and z is from the slab's highest atom under the layer alone. Atoms count as bonded within 1.22 times the sum of their covalent radii plus 0.1 Å, and hollows of different stacking aren't told apart. Wavenumbers are with the slab held still, so by the reduced mass the stretch of a bond to one of its atoms is too low, by up to about half where that atom is much the lighter. The layer is held still too, so the stretch of a heavy atom's bond to one of its light atoms can be several times too low. The layer serves as the surface. Its atoms stay near their places in the lowest arrangement found in which all touch the slab, and none of the slab's moves by over about 1.8 Å. Each energy is taken against that layer alone. Whatever the equation names is added to the whole layer. Whether such a layer would form, or last at a process's temperature, isn't tested here. Each reactant and product is at its lowest found, in a cell of its own with the whole layer.", "the_layer_alone_in_rev-vdW-DF2": {"copies_by_their_bonds": {"P to 2 Ru and 1 Si": 6}, "contacts_of_bonding_length_between_copies": {"P–P": 3}}, "search": "The learned potential PET-MAD began 18 scans and 40 guesses with the bonds half made, and refined the lowest. DFT tried 2 of its lowest paths, and a lower one may exist. Moves between sites are taken to be faster than the step.", "known_errors": ["Against 15 barriers of small molecules on Ru, Rh, Ir and NiAl, derived from measurements (three are those of functionals that match molecular beams, one of them RPBE), the mean absolute error was 0.41 eV (46% of the mean size) in rev-vdW-DF2, 0.50 (55%) in r²SCAN+rVV10, 0.35 (39%) in optB88-vdW and 0.16 (18%) in RPBE. On average rev-vdW-DF2 put the 7 from the gas 0.56 eV (77%) too low, the 5 splittings on the surface 0.29 eV (31%) too low and the 3 recombinations 0.28 eV (22%) too high. In rev-vdW-DF2, 29 differences between them of over 0.2 eV (0.87 on average) were 58% off, and 86% had the right sign. So rev-vdW-DF2 missed our pass mark (0.2 eV and 25%, with differences under 50% off and 85% right in sign). RPBE met it. Trends between faces are barely tested. No measured case had a halogen, a precursor or a large ligand, or was on Mo or a silicide.", "In all 26 whole reactions that were checked against tabulated enthalpies (of metal halides, carbonyls and RuO₄), all four methods put the way from the gaseous precursor to the film too far uphill, by a mean 1.6 to 1.9 eV a molecule (47% to 57% of the mean size). Their spread doesn't show this error, and how it's shared among the steps is unknown.", "That check is of clean faces. Among spectators only two values were checked, water's binding among O on Ru and CO's barrier to burning among O on Rh (with 0.44 of a layer, against the measured 0.5), and the mean absolute error was 0.18 eV (20% of the mean size) in rev-vdW-DF2, 0.33 (37%) in r²SCAN+rVV10, 0.18 (21%) in optB88-vdW and 0.27 (30%) in RPBE. These are too few for a pass.", "A lower arrangement may exist. A fragment that is no step's reactant has seldom had such a start.", "Of 161 random states and tops on covered faces, a search twice as long from another seed found one lower by over 0.1 eV for 29 (18%), by 1.12 eV at most, and only a higher one for 25. It found one for 1 of the 2 that had none.", "In 14 random cases with no spin in the narrower cells, VASP's r²SCAN+rVV10 gave the saddles' heights over their two ends within 0.008 eV of this program's on average (1.0% of their mean size), and 0.04 eV at worst."], "outcome": "The top is a saddle that was converged on DFT's forces, with a negative curvature along its mode. DFT relaxations from its two sides gave the structures before and after it. Those could stop at 0.05 eV/Å, so either may be a shelf and no true minimum.", "top_above_the_reactants_eV": {"covered": {"rev-vdW-DF2": 1.19, "r²SCAN+rVV10": 1.35, "optB88-vdW": 1.16, "RPBE": 0.94, "range": "0.41 eV, 35% of their mean size (0.19 eV without RPBE)"}, "clean": {"r²SCAN+rVV10": 1.45, "optB88-vdW": 1.25, "RPBE": 1.26}}, "top_above_the_products_eV": {"covered": {"rev-vdW-DF2": 1.0, "r²SCAN+rVV10": 1.1, "optB88-vdW": 0.9, "RPBE": 0.51, "range": "0.59 eV, 67% of their mean size (0.20 eV without RPBE)"}, "clean": {"r²SCAN+rVV10": 1.12, "optB88-vdW": 0.91, "RPBE": 1.0}}, "reaction_energy_eV": {"covered": {"rev-vdW-DF2": 0.19, "r²SCAN+rVV10": 0.25, "optB88-vdW": 0.26, "RPBE": 0.43, "range": "0.24 eV, 85% of their mean size (0.07 eV without RPBE)", "signs": "agree"}, "clean": {"rev-vdW-DF2": 0.31, "r²SCAN+rVV10": 0.34, "optB88-vdW": 0.34, "RPBE": 0.26}}, "rise_of_the_top_from_the_clean_face_eV": {"r²SCAN+rVV10": -0.18, "optB88-vdW": -0.28, "RPBE": -0.38, "signs": "agree"}, "rates": {"about": "By transition-state theory, at kT/h over the highest in free energy of the top and the two sides, with no tunnelling, diffusion or count of equivalent paths. Where two fragments meet, a constant is per site, and is to be multiplied by both coverages. The adsorbate's atoms vibrate harmonically on a rigid slab, with imaginary modes and those under 50 cm⁻¹ raised to that, which understates the entropy of what is loosely bound. They leave out the layer's own vibrations and the entropy of its arrangements.", "°C": [200, 300, 400], "forward": {"rev-vdW-DF2_zero_point_change_to_the_top_eV": -0.05, "rev-vdW-DF2_prefactor_over_the_top_at_300_°C_per_s": "4.4e+13", "log10_rate_constant_per_s": {"rev-vdW-DF2": [1.4, 3.6, 5.1], "r²SCAN+rVV10": [-0.4, 2.1, 3.9], "optB88-vdW": [1.7, 3.8, 5.3], "RPBE": [4.1, 5.8, 7.0], "range": [4.5, 3.7, 3.1], "range_without_RPBE": [2.1, 1.7, 1.4]}}, "backward": {"rev-vdW-DF2_zero_point_change_to_the_top_eV": -0.04, "rev-vdW-DF2_prefactor_over_the_top_at_300_°C_per_s": "6.6e+13", "log10_rate_constant_per_s": {"rev-vdW-DF2": [3.5, 5.3, 6.6], "r²SCAN+rVV10": [2.4, 4.5, 5.9], "optB88-vdW": [4.6, 6.3, 7.4], "RPBE": [8.7, 9.7, 10.3], "range": [6.3, 5.2, 4.4], "range_without_RPBE": [2.2, 1.8, 1.5]}}}, "in_rev-vdW-DF2": {"apart": {"Ru(PF3)2*": "Ru to 2 P and 2 Ru and 1 Si", "Ru(PF3)*": "Ru to 2 P and 2 Ru and 2 Si", "PF3*": "P to 1 P and 1 Ru"}, "along_the_path": {"before": {"eV_against_the_top_on_the_structures_mesh": -0.91, "parting_Ru1–P7_Å": 2.23, "bonded": "Ru to 3 P and 2 Ru and 1 Si"}, "top": {"eV_against_the_top_on_the_structures_mesh": 0.0, "parting_Ru1–P7_Å": 3.35, "bonded": "Ru to 3 P and 2 Ru and 1 Si"}, "after": {"eV_against_the_top_on_the_structures_mesh": -0.08, "parting_Ru1–P7_Å": 4.4, "bonded": "Ru to 3 P and 2 Ru and 1 Si"}}, "at_the_top": {"bonds_to_the_slab_Å": {"Ru1–P(l)": [2.28, 2.44, 2.5], "Ru1–Si(s)": [2.33], "Ru1–Ru(s)": [2.8, 3.08]}, "own_bonds_Å": {"Ru1–P3": 2.22, "F2–P3": 1.58, "P3–F4": 1.58, "P3–F5": 1.58, "F6–P7": 1.59, "P7–F8": 1.6, "P7–F9": 1.59}, "bader_charge_e": -0.23, "bader_charges_e": {"Ru1": -0.17, "F2": -0.8, "P3": 2.34, "F4": -0.8, "F5": -0.79, "F6": -0.78, "P7": 2.36, "F8": -0.8, "F9": -0.79}, "work_function_eV": {"the_layer_alone": 5.25, "with_it": 5.42}, "wavenumbers_cm-1": "35i 19 22 32 38 42 54 59 79 119 140 164 216 234 279 318 322 350 352 446 487 781 793 804 810 814 825", "structure_Å": "Ru1 0.00 0.00 2.22; F2 -1.19 2.12 4.53; P3 0.08 1.64 3.71; F4 0.60 3.07 3.29; F5 1.05 1.43 4.95; F6 1.43 -2.33 6.02; P7 0.52 -2.16 4.73; F8 1.09 -3.40 3.90; F9 -0.79 -2.86 5.29; Si(s) -0.64 0.98 0.20; Ru(s) 0.38 -1.62 -0.03; Ru(s) 1.90 0.81 -0.05; P(l) -2.43 -0.20 2.11; P(l) -1.20 -2.15 1.82; P(l) 2.08 -0.79 1.72"}}, "notes": ["On the clean face, the Ru–F distance is already 2.56 Å in the minimum before the saddle, which is past what counts as a bond. "], "doubts": ["Some of these results are doubtful; see the notes after them."], "notes_on_the_results": {"doubts": ["Ru(PF3)2* moves an atom of the slab or the layer by 1.2 Å, so it doesn't simply lie on the face as that was cut.", "The top moves an atom of the slab or the layer by 1.13 Å, so it doesn't simply lie on the face as that was cut."]}, "run_times": ["a search for a fragment's layers with the learned potential PET-MAD (84 atoms): 1,433 s on 16 vCPUs (AMD EPYC).", "anneals by molecular dynamics, and relaxations with a learned potential, and not DFT (70 atoms): 105 s on one shared H100.", "relaxations with a learned potential, and not DFT (70 atoms): 1 s on one shared H100.", "rev-vdW-DF2 relaxation of a slab in our DFT code, 5 runs (70 atoms): 43 to 230 s each on 16 vCPUs (AMD EPYC, Intel Xeon).", "rev-vdW-DF2 single point on a slab in our DFT code, with a search for lower electronic states, 4 runs (70 to 79 atoms): 13 to 461 s each on 16 vCPUs (AMD EPYC, Intel Xeon).", "a search for a fragment's poses with the learned potential PET-MAD (79 atoms): 578 s on 16 vCPUs (Intel Xeon).", "a search for a step's saddles with the learned potential PET-MAD (79 atoms): 968 s on 16 vCPUs (AMD EPYC).", "rev-vdW-DF2 search for a saddle and its ends in our DFT code, with the learned potential PET-MAD choosing the steps (79 atoms): 1,442 s on 16 vCPUs (Intel Xeon).", "r²SCAN+rVV10 single point on a slab in our DFT code, with a search for lower electronic states, 2 runs (70 to 79 atoms): 259 to 323 s each on 16 vCPUs (Intel Xeon).", "optB88-vdW single point on a slab in our DFT code, with a search for lower electronic states, 2 runs (70 to 79 atoms): 33 to 62 s each on 16 vCPUs (Intel Xeon).", "RPBE single point on a slab in our DFT code, with a search for lower electronic states, 2 runs (70 to 79 atoms): 27 to 42 s each on 16 vCPUs (AMD EPYC, Intel Xeon).", "rev-vdW-DF2 force constants of an adsorbate by finite differences in our DFT code, 2 runs (79 atoms): 472 to 602 s each on 16 vCPUs (Intel Xeon)."]}